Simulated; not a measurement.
{"formula": "Ti(CO3)2", "space_group": "P2_1/c", "property": "elastic stiffness", "method": {"name": "r²SCAN, from the stresses under strains of about 1% with the atoms relaxed, at 0 K", "program": "dft", "known_error": "In our tests of r²SCAN on semiconductors and insulators without moments, the bulk modulus was typically 6% from the measured one (167 crystals), and the shear modulus 4%, mostly too high (57)."}, "notes": ["The constants are the independent ones, in Voigt's notation, with x along a and y in the plane of a and b.", "The first three moduli are a polycrystal's, as Hill's means of Reuss's and Voigt's bounds, and they give the sound speeds and the Debye temperature. The hydrostatic bulk modulus is a single crystal's, in the limit of zero pressure. The minimum conductivity is Cahill's estimate of what vibrations alone would carry in the same solid fully disordered, at high temperature, and isn't the crystal's.", "An elastically stable crystal can still have unstable vibrations.", "The remaining notes are on the crystal's structure and ground state.", "The gap in r²SCAN is typically 20 to 30% too narrow, by our tests."], "caution": "Some of these results are doubtful; see the notes after them.", "structure": {"cell": {"a": 4.716, "b": 8.043, "c": 6.383, "beta": 120.23}, "sites": [["Ti", "2a", 0, 0, 0], ["C", "4e", 0.3687, 0.1926, 0.7989], ["O", "4e", 0.2077, 0.0734, 0.8235], ["O", "4e", 0.2385, 0.1622, 0.2451], ["O", "4e", 0.3503, 0.6704, 0.6759]], "relaxed_in": "r²SCAN", "starting_structure": "a calculated one from the Open Quantum Materials Database"}, "values": {"bulk_modulus_GPa": 36.6, "shear_modulus_GPa": 26.9, "young_modulus_GPa": 64.9, "poisson_ratio": 0.21, "elastically_stable": true, "elastic_constants_GPa": {"C11": 166, "C12": 19.7, "C13": 14.1, "C22": 144, "C23": 34.1, "C33": 28.5, "C44": 18.5, "C55": 13.3, "C66": 63.3, "C15": 23.6, "C25": 16.1, "C35": 7.4, "C46": 5.1}, "density_g_per_cm3": 2.67, "hydrostatic_bulk_modulus_GPa": 20.6, "bulk_modulus_bounds_GPa": [20.6, 52.7], "shear_modulus_bounds_GPa": [16.8, 37.1], "universal_anisotropy_index": 7.6, "bulk_over_shear_modulus": 1.36, "young_moduli_along_x_y_z_GPa": [123, 98.0, 19.3], "linear_compressibilities_along_x_y_z_per_TPa": [7.78, 0.46, 40.2], "longitudinal_sound_speed_km_per_s": 5.22, "transverse_sound_speed_km_per_s": 3.18, "mean_sound_speed_km_per_s": 3.51, "debye_temperature_K": 461, "minimum_lattice_thermal_conductivity_W_per_m_K": 1.3}, "ground_state": {"method": "r²SCAN", "program": "dft", "energy_above_hull_meV_per_atom": 47, "magnetic_order": "none"}, "notes_on_the_results": {"notes": ["The crystal is so anisotropic that its polycrystal's moduli are only a rough guide."]}, "run_times": {"this_property": ["r²SCAN relaxation in a fixed cell for the elastic constants, 9 runs (18 atoms, 90 k-points): from 10 s (1 step) to 28 s (7 steps) on 16 vCPUs (AMD EPYC), summing to 2.5 min."]}}